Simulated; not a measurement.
{"formula": "La2MgNiO6", "space_group": "R-3", "property": "Bader charges", "method": {"name": "r²SCAN+U (U = 2.4 eV on Ni), with Bader's analysis of the density", "program": "our DFT code", "known_error": "In our tests on over 100 crystals, our DFT code's and VASP's mean charges of an element differed by 0.01 e in the median, and by about 0.3 e at most, in perchlorates, where our DFT code's match a calculation with all the electrons."}, "notes": ["A Bader charge is not an oxidation state: in a salt it's usually smaller, and in an alloy it also counts how the atoms share the space.", "Our own script averages the atoms' charges, and gives any maximum of the density on a bond between two like atoms of a non-metal or metalloid to those atoms.", "The remaining notes are on the crystal's structure and ground state.", "In a compound of low-spin Fe, Co or Ni without moments, the gap in r²SCAN+U can be too wide as well as too narrow."], "values": {"mean_charges_e": {"La": 2.15, "Mg": 1.75, "Ni": 1.56, "O": -1.27}, "mean_basin_volumes_Å3": {"La": 17.1, "Mg": 4.2, "Ni": 6.4, "O": 11.5}}, "structure": {"cell": {"a": 5.476, "c": 13.177}, "sites": [["La", "6c", 0, 0, 0.2508], ["Mg", "3a", 0, 0, 0], ["Ni", "3b", 0, 0, 0.5], ["O", "18f", 0.0152, 0.4569, 0.2475]], "relaxed_in": "r²SCAN+U (U = 2.4 eV on Ni)", "starting_structure": "a calculated one from the Materials Project"}, "ground_state": {"method": "r²SCAN+U", "program": "our DFT code", "energy_above_hull_meV_per_atom": 0, "magnetic_order": "none"}, "run_times": {"this_property": ["Our DFT code, r²SCAN+U single point with Bader charges (10 atoms, 7×7×7 k-mesh): 17 s on 4 vCPUs (AMD EPYC)."]}}